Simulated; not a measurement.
{"formula": "GaNbO4", "space_group": "P2/c", "property": "Seebeck coefficient against doping and temperature", "of": {"carriers": "holes"}, "method": {"name": "Boltzmann equation at a constant relaxation time, on HSE06's bands with spin–orbit coupling, as our own script fitted them to its levels and r²SCAN's", "program": "The DFT code and BoltzTraP2 26.3.1", "known_error": "In our only tests with gaps over 1 eV in r²SCAN, on three oxides and TiCoSb, whose gaps reach 2.2 eV, it fell short of all 14 measured coefficients, typically by a third."}, "notes": ["BoltzTraP2 interpolated the bands from 481 k-points that symmetry leaves distinct, and misses further points near the edges by about 2 meV.", "Each mass is that of one parabolic band with as many holes and the same conductivity or Seebeck coefficient.", "The values without an axis are for grains of all orientations side by side. In so low a symmetry the axes are the conductivity's principal ones, which are found anew at each doping and temperature.", "While one sign of carrier conducts, the coefficient depends on how the relaxation time changes with energy, and not on its length. The second set of values has scattering in proportion to the density of states, which in doped crystals missed measurements by more, nearly always falling short, and sometimes had the wrong sign.", "Doping only moves the Fermi level in the static crystal's bands, which is crude at 10²¹ per cm³. Phonon drag and polarons are left out, and whether the crystal can be so doped or so heated isn't calculated.", "The remaining notes are on the crystal's structure and ground state.", "In a wide-gap oxide of Ti, V, Nb, Ta, Mo or W, the gap in r²SCAN is typically 0 to 15% below the measured edge of absorption, by our tests."], "caution": "Some of these results are doubtful; see the notes after them.", "structure": {"cell": {"a": 4.612, "b": 5.575, "c": 4.95, "beta": 90.89}, "sites": [["Ga", "2e", 0, 0.1657, 0.25], ["Nb", "2f", 0.5, 0.6849, 0.25], ["O", "4g", 0.2287, 0.1135, 0.9224], ["O", "4g", 0.2717, 0.3862, 0.4205]], "relaxed_in": "r²SCAN", "starting_structure": "a calculated one from the Alexandria database"}, "values": {"net_doping_per_cm3": [1e+18, 1e+19, 1e+20, 1e+21], "seebeck_coefficient_microvolt_per_K": {"300 K": [738, 540, 344, 164], "600 K": [833, 635, 437, 244], "900 K": [875, 677, 479, 282]}, "seebeck_coefficient_with_scattering_by_density_of_states_microvolt_per_K": {"300 K": [662, 464, 268, 95], "600 K": [773, 575, 378, 190], "900 K": [835, 637, 439, 246]}, "seebeck_coefficient_by_axis_microvolt_per_K": {"best conducting": {"300 K": [725, 527, 332, 156], "600 K": [832, 634, 436, 245], "900 K": [877, 679, 481, 285]}, "second": {"300 K": [740, 542, 346, 164], "600 K": [831, 633, 435, 241], "900 K": [871, 673, 475, 278]}, "third": {"300 K": [772, 574, 376, 186], "600 K": [842, 644, 445, 248], "900 K": [879, 681, 483, 285]}}, "conductivity_over_relaxation_time_1e18_per_ohm_m_s": {"300 K": [0.013, 0.13, 1.3, 11], "600 K": [0.0087, 0.087, 0.86, 8.1], "900 K": [0.0068, 0.068, 0.68, 6.6]}, "conductivity_over_relaxation_time_by_axis_1e18_per_ohm_m_s": {"best conducting": {"300 K": [0.018, 0.18, 1.8, 14], "600 K": [0.011, 0.11, 1.1, 11], "900 K": [0.009, 0.09, 0.9, 8.7]}, "second": {"300 K": [0.015, 0.15, 1.5, 13], "600 K": [0.01, 0.1, 1.0, 9.4], "900 K": [0.0079, 0.079, 0.78, 7.5]}, "third": {"300 K": [0.0057, 0.057, 0.57, 5.6], "600 K": [0.0045, 0.045, 0.45, 4.3], "900 K": [0.0037, 0.037, 0.36, 3.5]}}, "fermi_level_below_the_valence_band_top_eV": {"300 K": [-0.16, -0.1, -0.04, 0.03], "600 K": [-0.39, -0.27, -0.15, -0.02], "900 K": [-0.63, -0.45, -0.28, -0.09]}, "conductivity_mass_in_electron_masses": {"300 K": [2.2, 2.2, 2.2, 2.6], "600 K": [3.2, 3.2, 3.3, 3.5], "900 K": [4.1, 4.1, 4.1, 4.3]}, "seebeck_mass_in_electron_masses": {"300 K": [6.7, 6.7, 6.7, 7.0], "600 K": [7.0, 7.0, 7.0, 7.0], "900 K": [6.4, 6.4, 6.4, 6.3]}, "highest_power_factor_over_relaxation_time_1e10_W_per_m_K2_s": {"300 K": 30, "600 K": 48, "900 K": 52}, "doping_at_that_power_factor_per_cm3": {"300 K": 1e+21, "600 K": 1e+21, "900 K": 1e+21}, "seebeck_coefficient_at_that_power_factor_microvolt_per_K": {"300 K": 164, "600 K": 244, "900 K": 282}, "gap_of_these_bands_eV": 4.67}, "ground_state": {"method": "r²SCAN", "program": "dft", "energy_above_hull_meV_per_atom": 0, "magnetic_order": "none"}, "notes_on_the_results": {"notes": ["The bands are r²SCAN's, corrected by a fit to HSE06's own levels at 46 k-points. Near the edges the fit misses a point that is left out of it by about 7 meV, on average.", "The bands have a gap of 4.67 eV, against a gap of 3.59 eV in r²SCAN with spin–orbit coupling.", "Within 0.3 eV of their top, the valence bands have maxima at Γ (one valley), at a point near k = (0.35, 0, −0.1) (2 valleys, 0.01 eV lower), at a point near k = (0.27, 0, 0.18) (2 valleys, 0.01 eV lower), at a point near k = (0.26, 0.5, 0.43) (2 valleys, 0.03 eV lower) and further off at other points. Here k is in the reciprocal axes of the conventional cell. Valleys with a barrier of under 15 meV between them count as one.", "The highest power factor is sought among the dopings of 10¹⁷ to 10²¹ per cm³ that give the coefficient the carriers' own sign, and leave the Fermi level within 0.5 eV of the gap. At 300, 600 and 900 K it is still rising at one of those limits."]}, "run_times": {"this_property": ["r²SCAN+SOC single point with band energies, 8 runs (12 atoms, 72 k-points): from 8 s (bands at 14 k-points) to 21 s (bands at 103 k-points) on 16 vCPUs (AMD EPYC), summing to 2.1 min.", "Gaussian-process model of a hybrid's correction to the bands, 3 runs: 3 to 5 s each on 4 vCPUs (AMD EPYC), summing to 12 s.", "HSE06+SOC single point with band energies, 2 runs (12 atoms, 36 k-points, light settings): 44 s (bands at 14 k-points) and 52 s (bands at 18 k-points) on 16 vCPUs (AMD EPYC).", "BoltzTraP2, band interpolation and Boltzmann transport (12 atoms, 14 bands, 481 irreducible k-points): 12 s on 4 vCPUs (AMD EPYC).", "BoltzTraP2, band interpolation and search for valleys (12 atoms, 14 bands, 481 irreducible k-points): 7 s on 4 vCPUs (AMD EPYC).", "Together these used 61 vCPU-minutes."]}}